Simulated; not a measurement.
{"formula": "CaAu11Ga", "space_group": "C2/m", "property": "relaxed structure and formation energy", "method": {"name": "r²SCAN", "program": "dft", "known_error": "On alloys and other crystals with few anions or none in our tests, it missed measured formation enthalpies by 0.05 eV per atom and volumes by 1.5% on average. Its competing phases and elements may have used any of our builds. Put on one zero, their energies agreed within 0.13 meV per atom in nine of ten, but about one magnetic run in fifty ended in another state."}, "notes": ["A learned potential took the relaxation's first steps, and DFT finished it. No distortion of lower symmetry was looked for, except any that an order of spins or orbitals brings, so the crystal may be unstable against one.", "The values with spin–orbit coupling rest on a further run, with no atom moved. All the others leave it out.", "The hull is built from a list of measured and predicted phases of these elements, in the same method. Most of those were relaxed by a learned potential and then loosely by DFT, which in a few left the potential's cell as it was.", "In our tests the cohesive energies of 22 transition metals missed by 0.4 eV per atom on average, and a compound carries its elements' errors in proportion.", "The states at the Fermi level are averaged over about 0.1 eV.", "A label such as Au1 counts that element's sites, in the structure's order.", "The formation energy is relative to fcc Ca, fcc Au and α-Ga.", "Our list of phases has no other structure of this formula, so none was compared."], "values": {"formation_energy_eV_per_atom": -0.226, "energy_above_hull_meV_per_atom": 19, "cohesive_energy_eV_per_atom": 3.5, "band_gap_eV": 0.0, "states_at_fermi_level_per_eV_per_atom": 0.26, "unenhanced_sommerfeld_coefficient_mJ_per_K2_per_mol_of_atoms": 0.61, "density_g_per_cm3": 15.42, "volume_Å3_per_atom": 18.86, "magnetic_order": "none", "formation_energy_with_spin_orbit_eV_per_atom": -0.228, "band_gap_with_spin_orbit_eV": 0.0, "states_at_fermi_level_with_spin_orbit_per_eV_per_atom": 0.27, "dimensions_of_bonding": 3, "is_polar": false, "nearest_neighbours_Å": {"Au–Ga": 2.55, "Au–Au": 2.74, "Ca–Au": 3.32}, "neighbours": {"Ca": "18 Au at 3.32 to 3.63 Å and 2 Ga at 3.73 Å", "Au1": "2 Ga at 2.74 Å, 8 Au (4 at 2.79 and 4 at 2.92 Å) and 2 Ca at 3.50 Å [icosahedron]", "Au2": "10 Au at 2.74 to 2.89 Å and 2 Ca at 3.63 Å [icosahedron]", "Au3": "1 Ga at 2.55 Å, 9 Au at 2.77 to 3.11 Å and 2 Ca at 3.36 and 3.45 Å [distorted icosahedron]", "Au4": "11 Au at 2.79 to 3.38 Å, 1 Ga at 3.05 Å and 1 Ca at 3.32 Å", "Ga": "10 Au (4 at 2.55, 2 at 2.74 and 4 at 3.05 Å) and 2 Ca at 3.73 Å [distorted icosahedron]"}, "lowest_mixture_of_other_formulas": [{"formula": "CaAu6", "space_group": "C2/c", "share_of_atoms": 0.538, "formation_energy_eV_per_atom": -0.388, "structure_is_from": "OQMD"}, {"formula": "Au", "share_of_atoms": 0.269}, {"formula": "Au3Ga2", "space_group": "Pnma", "share_of_atoms": 0.192, "formation_energy_eV_per_atom": -0.187, "structure_is_from": "Alexandria"}], "energy_above_that_mixture_meV_per_atom": 19}, "structure": {"cell": {"a": 5.471, "b": 13.44, "c": 6.996, "beta": 107.62}, "sites": [["Ca", "2a", 0, 0, 0], ["Au", "2c", 0, 0, 0.5], ["Au", "4e", 0.25, 0.25, 0], ["Au", "8j", 0.0739, 0.3953, 0.2187], ["Au", "8j", 0.1404, 0.1758, 0.3496], ["Ga", "2d", 0, 0.5, 0.5]], "relaxed_in": "r²SCAN", "before_relaxation": {"source": "a calculated one from the Alexandria database", "space_group": "C2/m", "cell": {"a": 5.536, "b": 13.526, "c": 7.123, "beta": 108.36}, "sites": [["Ca", "2a", 0, 0, 0], ["Au", "2c", 0, 0, 0.5], ["Au", "4e", 0.25, 0.25, 0], ["Au", "8j", 0.0791, 0.3947, 0.2197], ["Au", "8j", 0.1449, 0.1752, 0.349], ["Ga", "2d", 0, 0.5, 0.5]]}}, "notes_on_the_results": {"notes": ["The relaxed crystal is itself among the listed phases, one from Alexandria.", "No lower state came from starting with parallel spins."]}, "run_times": {"relaxation_and_ground_state": ["The learned potential PET-MAD, first guess at the structure, which DFT may not use (13 atoms): 12 s on 4 vCPUs (Intel Xeon).", "r²SCAN single point, 2 runs (13 atoms): 19 s (45 k-points, spin-polarised) and 28 s (160 k-points, light settings) on 4 vCPUs (AMD EPYC).", "r²SCAN single point, 3 runs (13 atoms): from 12 s (160 k-points, spin-polarised, light settings) to 16 s (420 k-points) on 16 vCPUs (AMD EPYC), summing to 42 s.", "r²SCAN relaxation, 2 runs (13 atoms): 26 s (160 k-points, 8 steps) and 29 s (420 k-points, 5 steps) on 16 vCPUs (AMD EPYC).", "r²SCAN single point with band energies (13 atoms, 240 k-points, bands at 294 k-points): 29 s on 16 vCPUs (AMD EPYC).", "r²SCAN single point with density of states (13 atoms, 81 k-points, 648-point k-mesh for the density of states): 17 s on 16 vCPUs (AMD EPYC).", "r²SCAN+SOC single point with density of states (13 atoms, 81 k-points, 648-point k-mesh for the density of states): 63 s on 16 vCPUs (AMD EPYC).", "Together these used 59 vCPU-minutes."]}}